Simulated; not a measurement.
{"formula": "FrMnP", "space_group": "P4/nmm", "property": "magnetocrystalline anisotropy and orbital moments", "method": {"name": "r²SCAN with spin–orbit coupling, in the projected form, by second variation", "program": "dft", "known_error": "On insulators with first-row d³ or high-spin d⁵ ions in our tests, it missed the measured anisotropy by up to 0.35 meV per magnetic atom. On eight of those in the DFT code, second variation missed by up to 0.13 meV, which was half of that crystal's measured value, and gave the wrong sign for one with a tiny anisotropy. r²SCAN has no unique form for spins that can tilt. On 60 random magnets with small cells, in the DFT code but with older PAW data and coarser k-meshes, the spin–orbit part in its multicollinear form, which we trust less, differed from the projected form's by a median of 21%, and had the other sign for 6. In the projected form, second variation came within 10% of self-consistent runs for 56 of the 58 of those that had both."}, "notes": ["In the calculated order, spins are opposed in all of the Mn–Mn pairs at 2.98 Å and in none at 4.22 Å. The real crystal's pattern can be another.", "With so heavy an element, second variation can be a third off a self-consistent result.", "The anisotropy is for 0 K, and includes the dipolar energy. We haven't tested the orbital moments against measurements.", "The remaining notes are on the crystal's structure and ground state.", "Nearly all the compounds of Fr from which the hull is built are copies of like elements' compounds, so a missing competing phase is likelier than usual.", "Without a U, the gap in r²SCAN+rVV10 of a compound with moments on an open d shell can be several times too narrow.", "r²SCAN+rVV10 can choose the wrong magnetic order, or give one to a crystal that really has none."], "caution": "Some of these results are doubtful; see the notes after them.", "values": {"anisotropy_constant_MJ_per_m3": 0.55, "anisotropy_energy_meV_per_magnetic_atom": 0.29, "easy_axis": "c", "direction_is_clear_of_the_known_error": false, "orbital_moments_μB": {"spins along c": {"Mn": 0.007}, "spins along a": {"Mn": 0.005}}}, "structure": {"origin_choice": 2, "cell": {"a": 4.217, "c": 9.441}, "sites": [["Fr", "2c", 0.25, 0.25, 0.3386], ["Mn", "2a", 0.75, 0.25, 0], ["P", "2c", 0.25, 0.25, 0.8616]], "relaxed_in": "r²SCAN+rVV10", "starting_structure": "a guess, made by putting other elements into another crystal's structure, with its cell estimated from like compounds, by learned potentials and a fit to DFT's volumes"}, "ground_state": {"method": "r²SCAN+rVV10", "program": "dft", "energy_above_hull_meV_per_atom": 0, "magnetic_order": "antiferromagnetic"}, "notes_on_the_results": {"notes": ["Spin–orbit coupling is added to the collinear state by second variation. In r²SCAN the spin moments within atomic spheres are Mn ±3.88 μB. Without spin–orbit coupling, and on a rough k-mesh, the gap is about 0.9 eV.", "The easy axis comes out as c. Spins at right angles to it, along a, cost 0.288 meV per magnetic atom more, so K = 0.55 MJ/m³. In our tests on insulators semilocal functionals have missed by as much as this K, so which direction is easiest is in some doubt.", "In meV per magnetic atom, the energy along a less that along c is made of +0.221 from spin–orbit coupling in second variation and +0.066 from the dipolar fields between the atoms (without a sample's shape). Half the change in each element's spin–orbit energy is Fr +0.094, Mn +0.116, P +0.009. That splits what two elements cause together equally between them, and would add up to the first part if second order were exact.", "Orbital moments are means over a site's atoms, projected on orthogonalised (Löwdin) atomic orbitals, in second variation, and positive where parallel to the atom's spin.", "The dipolar part is summed over the spin density of the run without spin–orbit coupling. It leaves out each atom's field on itself, taking an atom to be all the points that lie nearest to it. With touching spheres as the atoms, it would be +0.071 meV per magnetic atom, in place of +0.066.", "In its projected form, r²SCAN sees the spin density only along the direction that is being tested, so a tilt of the spins away from that direction has no exchange field.", "The finest k-mesh has 400 points, with a smearing of 0.05 eV. The directions are compared by their free energies at that smearing. The PAW data and the cutoff, of 528 eV, are the defaults of the DFT code.", "The remaining notes are on the crystal's structure and ground state.", "The crystal's relaxation moved far from the starting structure."]}, "run_times": {"this_property": ["r²SCAN single point (12 atoms, 50 k-points, spin-polarised): 14 s on 4 vCPUs (Intel Xeon).", "NumPy and SciPy, dipolar sum over the spin density: 8 s on 4 vCPUs (Intel Xeon).", "r²SCAN single point with force-theorem magnetic anisotropy, continued from the converged state, 2 runs (12 atoms, 50 k-points, spin-polarised): 54 s and 2.3 min (400-point k-mesh for the non-self-consistent bands) on 4 vCPUs (Intel Xeon).", "Together these used 14 vCPU-minutes."]}}